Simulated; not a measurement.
{"formula": "GaGeV8S16", "space_group": "P-4m2", "property": "band gap", "method": {"name": "HSE06, without phonons or spin–orbit coupling", "program": "dft", "known_error": "In our tests on 44 magnetic insulators of 3d metals, HSE06 missed the measured gap, mostly an edge of absorption, by 0.7 eV on average, and was usually too wide."}, "notes": ["Whether the gap is direct is left open, since the calculated cell is nearly 2 copies of a smaller one, whose bands it folds together.", "HSE06 can open a false gap in a magnetic chalcogenide, pnictide or intermetallic compound of V, Cr, Fe, Co or Ni that is really a metal, or make a real gap far too wide: in one of our tests three times the measured one.", "The remaining notes are on the crystal's structure and ground state.", "r²SCAN can choose the wrong magnetic order, or give one to a crystal that really has none."], "caution": "Some of these results are doubtful; see the notes after them.", "values": {"band_gap_eV": 0.89, "gap_type": null, "least_direct_gap_eV": null}, "structure": {"cell": {"a": 6.9, "c": 9.719}, "sites": [["Ga", "1a", 0, 0, 0], ["Ge", "1c", 0.5, 0.5, 0.5], ["V", "4j", 0.2169, 0, 0.3924], ["V", "4k", 0.2901, 0.5, 0.8956], ["S", "4j", 0.2535, 0, 0.6262], ["S", "4j", 0.2745, 0, 0.1337], ["S", "4k", 0.2348, 0.5, 0.6357], ["S", "4k", 0.2434, 0.5, 0.1289]], "relaxed_in": "r²SCAN", "starting_structure": "a calculated one from the Materials Project"}, "ground_state": {"method": "r²SCAN", "program": "dft", "energy_above_hull_meV_per_atom": 2, "band_gap_eV": 0.24, "magnetic_order": "ferrimagnetic"}, "notes_on_the_results": {"notes": ["HSE06's state is the lower of two that were found with the d or f orbitals filled differently, by 16 meV per atom.", "The remaining notes are on the crystal's structure and ground state.", "In its magnetic order, a distortion strains the crystal by up to 0.3% and shifts atoms by up to 0.03 Å, which is averaged out in the structure that is given.", "Calculated moments can open a gap as narrow as this crystal's in one that is really a metal, as r²SCAN's do in TaSe₂, though a real gap may also be wider."]}, "run_times": {"this_property": ["HSE06 single point with band energies (26 atoms, 18 k-points, bands at 5 k-points, spin-polarised): 13 min on 16 vCPUs (AMD EPYC).", "PBEsol+U single point, 4 runs (26 atoms, 8 k-points, spin-polarised): 50 s to 6.8 min each on 4 vCPUs (Intel Xeon), summing to 16 min.", "PBEsol+U search for the lowest filling of the orbitals (26 atoms, 8 k-points, spin-polarised, light settings): 8.0 min on 4 vCPUs (Intel Xeon).", "PBEsol+U single point, 2 runs (26 atoms, 8 k-points, spin-polarised): 23 to 59 s each on 4 vCPUs (Intel Xeon).", "HSE06 single point with band energies (26 atoms, 18 k-points, bands at 5 k-points, spin-polarised): 4.1 min on 16 vCPUs (Intel Xeon).", "Together these used 6.3 vCPU-hours."]}}